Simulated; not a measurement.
{"formula": "CoNi2", "space_group": "C2/m", "property": "Bader charges", "method": {"name": "r²SCAN, with Bader's analysis of the density", "program": "our DFT code", "known_error": "In our tests on over 100 crystals, our DFT code's and VASP's mean charges of an element differed by 0.01 e in the median, and by about 0.3 e at most, in perchlorates, where our DFT code's match a calculation with all the electrons."}, "notes": ["A Bader charge is not an oxidation state: in a salt it's usually smaller, and in an alloy it also counts how the atoms share the space.", "Our own script averages the atoms' charges, and gives any maximum of the density on a bond between two like atoms of a non-metal or metalloid to those atoms.", "Electrons between the atoms, as in an electride, count as an atom's unless the density has a maximum there.", "The remaining notes are on the crystal's structure and ground state.", "r²SCAN puts the magnetic metals Cr, Fe and Co too low in energy beside many of their compounds, so one that has been made can seem unstable, most of all where that element is among its competing phases.", "r²SCAN can give a metal moments that are too large, or that the real one lacks, and can choose the wrong order."], "structure": {"cell": {"a": 7.703, "b": 3.503, "c": 4.915, "beta": 107.06}, "sites": [["Co", "4i", 0.1688, 0, 0.0823], ["Ni", "4i", 0.1682, 0, 0.583], ["Ni", "4i", 0.499, 0, 0.2483]], "relaxed_in": "r²SCAN", "starting_structure": "a calculated one from the Alexandria database"}, "values": {"mean_charges_e": {"Co": 0.15, "Ni": -0.08}, "mean_basin_volumes_Å3": {"Co": 10.4, "Ni": 10.7}}, "ground_state": {"method": "r²SCAN", "program": "our DFT code", "energy_above_hull_meV_per_atom": 15, "magnetic_order": "ferromagnetic"}, "notes_on_the_results": {"notes": ["The remaining notes are on the crystal's structure and ground state.", "Another structure of this formula, one from Alexandria in space group Immm, lies 9 meV per atom below the crystal."]}, "run_times": {"this_property": ["Our DFT code, r²SCAN single point with Bader charges (6 atoms, 1,600 k-points, spin-polarised): 37 s on 16 vCPUs (AMD EPYC)."]}}